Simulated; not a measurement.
{"formula": "V6PdPt", "space_group": "Pm-3", "property": "Bader charges", "method": {"name": "r²SCAN, with Bader's analysis of the density", "program": "our DFT code", "known_error": "In our tests on over 100 crystals, our DFT code's and VASP's mean charges of an element differed by 0.01 e in the median, and by about 0.3 e at most, in perchlorates, where our DFT code's match a calculation with all the electrons."}, "notes": ["A Bader charge is not an oxidation state: in a salt it's usually smaller, and in an alloy it also counts how the atoms share the space.", "Our own script averages the atoms' charges, and gives any maximum of the density on a bond between two like atoms of a non-metal or metalloid to those atoms.", "Electrons between the atoms, as in an electride, count as an atom's unless the density has a maximum there.", "The values leave out spin–orbit coupling.", "The remaining notes are on the crystal's structure and ground state.", "r²SCAN can give a metal moments that are too large, or that the real one lacks, and can choose the wrong order."], "structure": {"cell": {"a": 4.796}, "sites": [["V", "6f", 0.2507, 0, 0.5], ["Pd", "1a", 0, 0, 0], ["Pt", "1b", 0.5, 0.5, 0.5]], "relaxed_in": "r²SCAN", "starting_structure": "a calculated one from the Open Quantum Materials Database"}, "values": {"mean_charges_e": {"V": 0.69, "Pd": -1.84, "Pt": -2.32}, "mean_basin_volumes_Å3": {"V": 11.2, "Pd": 20.2, "Pt": 22.6}}, "ground_state": {"method": "r²SCAN", "program": "our DFT code", "energy_above_hull_meV_per_atom": 27, "magnetic_order": "antiferromagnetic"}, "run_times": {"this_property": ["Our DFT code, r²SCAN single point with Bader charges (8 atoms, 880 k-points, spin-polarised): 2.7 min on 16 vCPUs (AMD EPYC)."]}}